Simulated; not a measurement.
{"molecule": "Mo(CO)(N2)", "what": "The cross section and rate for the ionisation of carbonyl(dinitrogen)molybdenum by electrons, with its polarisability, in the gas", "formula": "CMoN2O", "ligands": {"CO": "carbonyl", "N2": "dinitrogen"}, "about": "Each species is calculated as one molecule in vacuum, in its lowest form found. Molecules are chosen to fill series, and some have never been made.", "series": ["The ions of M(CO)(N2), in the gas", "The ions of Mo(CO)L (L neutral), in the gas", "The ions of Mo(CO)ₙ(N2), in the gas"], "method": {"structure": "The lowest form found of the neutral, a quintet, from starts that the learned potential OrbMol-v2 proposed. It was relaxed in ωB97X-D3(BJ), in PySCF.", "cross_section": "The binary-encounter-Bethe (BEB) model of Kim and Rudd (Phys. Rev. A 50, 3954), a formula with no fitted constant, on the binding and kinetic energies of Hartree–Fock orbitals from PySCF 2.15.1. Those are in def2-TZVP. The level with the largest share (76%) of the orbital that ωB97X-D3(BJ)'s ion lacks is moved to ωB97M-V's vertical ionisation energy, as is any that lies above that, and the others keep Hartree–Fock's energies, which are often too deep. The rates depend strongly on those levels, so they're rougher than the peak. It's the total over all the ions that a collision gives, but leaves out excitation followed by autoionisation. Orbitals of like energies are listed together. Atoms beyond Ne have that basis uncontracted, and SBKJC core potentials, after Huo and Kim (Chem. Phys. Lett. 319, 576). Ionisation from those cores is left out.", "on_G₀W₀'s_levels": "The same sum, on ωB97X-D3(BJ)'s orbitals in that basis, with their binding energies from PySCF's G₀W₀ (density-fitted, by analytic continuation), and with no level moved. Each estimates a band of the photoelectron spectrum, without spin–orbit coupling, though beyond about 20 eV a real band often breaks up into satellites. Levels that DFT puts deeper than 40 eV only keep DFT's energies, and are marked so. A level's make-up is Löwdin's, in the free atoms' orbitals. Each spin has levels of its own, which only roughly stand for the ion's multiplets.", "dipole_and_polarisability": "ωB97M-V without its VV10 term, in PySCF, with all electrons in x2c-TZVPPall and diffuse functions. The polarisability is the electronic part alone, from the dipole in small static fields."}, "checks_against_measurements": ["On 1 measured peak cross section of a transition metal's compound, BEB on Hartree–Fock's levels is off by 0.30 Å² (2.0%), but that is too few to judge. BEB on G₀W₀'s levels is off by 9.7%.", "The rates, and the cross sections away from the peak, aren't checked.", "On 23 measured first photoelectron bands of transition metals' compounds (mostly closed shells), G₀W₀ is off by a mean of 0.25 eV (2.6%) and at most 0.7 eV, which passes the limit of 5% that was set beforehand. Their deeper levels aren't checked.", "On 16 measured polarisabilities (of hydrides, halides, three metallocenes and OsO4), ωB97M-V is off by a mean of 0.31 Å³ (3.6%), which passes the limit of 6% that was set beforehand, as do its trends. It had no case like this one, so this counts as unchecked."], "doubts": ["Some of these results are doubtful; see the notes after them."], "vertical_ionisation_energy_eV": {"ωB97M-V": 6.41, "PBE0-D3(BJ)": 6.76, "r²SCAN-D4": 6.94, "B2GP-PLYP-D3(BJ)": 6.48, "CCSD(T)": 6.44}, "Hartree–Fock_orbitals_[binding_eV,kinetic_eV,electrons]": [[6.3, 40.3, 1, "moved to the ionisation energy"], [8.0, 27.3, 1], [9.8, 50.8, 1], [10.2, 51.4, 3], [14.3, 50.6, 1], [14.7, 48.8, 2], [15.1, 51.0, 1], [15.5, 50.6, 1], [16.8, 54.8, 1], [18.6, 44.6, 4], [19.1, 56.9, 1], [19.2, 67.0, 1], [19.8, 56.6, 1], [20.3, 65.8, 1], [23.7, 61.1, 2], [38.5, 77.0, 2], [41.7, 69.5, 2], [45.0, 51.1, 2], [46.2, 49.3, 1], [52.5, 49.0, 3], [77.5, 33.0, 1], [82.8, 32.2, 1], [306.6, 436.0, 2], [428.4, 602.1, 4], [559.6, 794.4, 2]], "BEB_cross_section_Å²": {"8 eV": 0.262, "10 eV": 0.834, "12 eV": 1.68, "15 eV": 2.82, "20 eV": 4.75, "30 eV": 7.81, "50 eV": 10.3, "70 eV": 11.0, "100 eV": 10.9, "200 eV": 8.96, "500 eV": 5.44, "1000 eV": 3.34}, "its_peak": {"eV": 79, "Å²": 11.1}, "BEB_rate_coefficient_for_Maxwellian_electrons_m³_per_s": {"kT = 2 eV": {"value": 1e-15, "with_the_methods'_highest_and_lowest_ionisation_energies": [8.2e-16, 1e-15]}, "kT = 3 eV": {"value": 4.9e-15, "with_the_methods'_highest_and_lowest_ionisation_energies": [4.3e-15, 4.9e-15]}, "kT = 5 eV": {"value": 2.1e-14, "with_the_methods'_highest_and_lowest_ionisation_energies": [2e-14, 2.1e-14]}, "kT = 10 eV": {"value": 8.7e-14, "with_the_methods'_highest_and_lowest_ionisation_energies": [8.4e-14, 8.7e-14]}}, "on_G₀W₀'s_levels": {"G₀W₀_levels_[binding_eV,kinetic_eV,electrons,make-up]": [[6.2, 45.1, 1, "65% Mo 4d"], [7.2, 29.4, 1, "50% Mo 4d, 46% Mo 5s"], [7.5, 48.2, 1, "81% Mo 4d"], [7.7, 49.6, 2, "98% Mo 4d"], [8.1, 49.2, 1, "82% Mo 4d"], [13.9, 51.4, 2, "29% C 2s, 26% C 2p"], [14.7, 53.1, 3, "67% O 2p, 29% C 2p"], [15.0, 53.3, 1, "67% O 2p, 29% C 2p"], [16.1, 56.2, 2, "56% N 2p, 29% N 2s"], [16.7, 46.1, 4, "96% N 2p"], [18.0, 69.1, 2, "52% O 2p"], [19.9, 61.0, 2, "46% N 2s, 42% N 2p"], [33.6, 78.4, 2, "58% O 2s"], [34.9, 70.5, 2, "68% N 2s, 29% N 2p"], [41.8, 50.6, 2, "100% Mo 4p", "DFT's"], [42.6, 49.1, 1, "96% Mo 4p", "DFT's"], [44.8, 49.5, 3, "99% Mo 4p", "DFT's"], [69.4, 33.1, 1, "98% Mo 4s", "DFT's"], [71.6, 32.8, 1, "98% Mo 4s", "DFT's"], [281.9, 435.4, 2, "99% C 1s", "DFT's"], [395.8, 601.3, 4, "100% N 1s", "DFT's"], [524.4, 793.7, 2, "100% O 1s", "DFT's"]], "BEB_cross_section_Å²": {"8 eV": 0.52, "10 eV": 1.86, "12 eV": 3.05, "15 eV": 4.5, "20 eV": 7.02, "30 eV": 10.5, "50 eV": 13.2, "70 eV": 13.8, "100 eV": 13.4, "200 eV": 10.8, "500 eV": 6.44, "1000 eV": 3.93}, "its_peak": {"eV": 73, "Å²": 13.8}, "BEB_rate_coefficient_for_Maxwellian_electrons_m³_per_s": {"kT = 2 eV": 1.9e-15, "kT = 3 eV": 8.5e-15, "kT = 5 eV": 3.4e-14, "kT = 10 eV": 1.2e-13}, "agreement": "Its first level, at 6.15 eV, is 4% below ωB97M-V's vertical ionisation energy. Its peak is 24% above that on Hartree–Fock's levels, and its rate at kT = 3 eV is 73% above theirs."}, "in_ωB97M-V": {"dipole_moment_D": 2.52, "mean_polarisability_Å³": 16.5}, "atoms_in_ωB97X-D3(BJ)_Å": "Mo 0.000 0.000 0.000; C 1.888 -0.160 0.687; O 2.965 -0.252 1.079; N -2.008 0.171 -0.729; N -3.038 0.258 -1.103", "notes_on_the_results": {"doubts": ["The methods disagree on the spin of Mo(CO)(N2): the triplet is lower in B2GP-PLYP-D3(BJ), by up to 0.09 eV. The relaxed Mo(CO)(N2) is taken as the quintet in every method."]}, "run_times": ["ωB97X-D3(BJ) relaxations of a neutral species, with its vibrations, and its single points in four functionals and with spin–orbit coupling, and its ions at that structure, its Hartree–Fock orbitals and its dipole in small fields, in PySCF (5 atoms): 1,687 s on 4 vCPUs (AMD EPYC).", "ωB97X-D3(BJ) single points of a neutral and its cation, with the neutral's Hartree–Fock orbitals and G0W0 levels, in PySCF (5 atoms): 73 s on 4 vCPUs (AMD EPYC)."]}